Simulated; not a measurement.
{"material": "amorphous Al₆₅La₃₅ oxide", "nominal_atomic_percent": {"Al": 26.0, "La": 14.0, "O": 60.0}, "how_its_cells_were_made": "The learned potential PET-MAD-S 1.6 cooled 6 melts of about 100 atoms (starting temperature 3300 to 3900 K) at 73 to 86 K/ps, with its pressure corrected to DFT's, to 45% of their starting temperature, and then to 300 K in a few ps. VASP, in r²SCAN+rVV10 without spin, then relaxed each glass's atoms and volume at 0 K. Springs kept the hot anions from pairing. So fast a quench leaves more disorder than a real glass has, and the composition may really crystallise or unmix.", "cell": "Number 1 of 6. One cell's values scatter about the glass's.", "atoms_in_the_cell": {"Al": 26, "La": 14, "O": 60}, "structure": {"method": "A learned potential's quench, last relaxed in r²SCAN+rVV10 by our DFT code.", "cubic_cell_side_angstrom": 10.964, "positions_angstrom": {"Al": [[9.52, 0.23, 10.01], [8.33, 4.58, 2.97], [6.81, 0.94, 2.31], [0.0, 5.11, 0.29], [5.25, 10.13, 0.02], [9.97, 1.99, 2.0], [7.86, 9.18, 1.13], [1.47, 10.34, 3.32], [2.91, 0.86, 0.7], [3.5, 8.56, 4.78], [0.55, 2.44, 10.46], [2.93, 8.75, 1.73], [7.6, 9.45, 6.08], [1.41, 3.8, 2.22], [6.34, 3.96, 5.62], [1.53, 6.11, 8.48], [4.87, 2.75, 0.48], [9.27, 10.84, 3.86], [8.07, 7.5, 3.82], [7.88, 6.23, 0.41], [5.84, 7.0, 5.68], [0.63, 1.54, 5.31], [1.3, 0.63, 8.65], [10.63, 3.73, 8.28], [5.56, 0.03, 5.04], [2.62, 0.04, 6.32]], "La": [[8.4, 1.44, 6.81], [7.94, 3.16, 10.61], [5.04, 5.41, 2.84], [5.19, 1.08, 8.29], [10.94, 8.23, 10.25], [3.91, 8.6, 8.1], [5.48, 4.89, 8.55], [10.86, 8.92, 6.74], [7.46, 8.18, 8.91], [9.38, 5.78, 6.25], [0.08, 7.32, 2.99], [3.43, 6.45, 10.92], [3.58, 2.25, 3.95], [2.3, 5.14, 5.63]], "O": [[8.34, 1.26, 9.21], [4.72, 4.11, 4.96], [3.13, 5.53, 8.08], [5.79, 9.91, 9.32], [5.78, 1.15, 3.71], [0.59, 2.3, 8.66], [4.14, 0.87, 5.93], [6.43, 7.0, 4.04], [1.59, 7.89, 8.4], [10.93, 10.49, 9.15], [2.46, 10.6, 1.89], [10.15, 1.48, 0.26], [6.37, 2.86, 6.99], [0.44, 5.29, 2.05], [0.49, 6.8, 5.31], [4.58, 4.59, 0.57], [9.94, 1.16, 4.94], [8.66, 8.51, 2.53], [5.14, 7.08, 9.22], [6.54, 10.38, 1.3], [5.56, 2.89, 9.77], [1.3, 3.68, 0.45], [2.27, 8.73, 3.51], [9.08, 6.01, 3.74], [9.65, 6.41, 0.4], [6.32, 8.3, 6.76], [7.44, 5.39, 9.87], [6.58, 5.57, 6.45], [7.76, 10.36, 4.57], [1.12, 6.02, 10.18], [3.82, 7.17, 2.09], [9.16, 3.51, 1.85], [10.23, 3.95, 10.02], [1.75, 1.1, 10.42], [1.55, 2.99, 5.52], [8.94, 9.73, 10.79], [7.14, 7.82, 0.3], [8.79, 9.95, 7.29], [0.58, 2.27, 2.73], [7.54, 3.86, 4.37], [1.41, 8.12, 1.05], [9.27, 3.59, 7.24], [1.92, 0.5, 4.56], [7.26, 5.33, 1.78], [4.06, 7.03, 5.48], [0.49, 5.08, 7.53], [8.66, 0.84, 2.48], [8.67, 8.05, 5.41], [0.91, 0.49, 6.8], [3.92, 9.02, 0.24], [4.49, 0.76, 10.87], [2.95, 0.03, 8.16], [9.67, 7.41, 8.12], [4.86, 9.53, 4.46], [6.4, 2.33, 1.32], [6.45, 10.91, 6.58], [10.76, 9.94, 3.52], [3.45, 2.3, 1.56], [2.68, 4.39, 3.29], [2.59, 9.26, 6.13]]}}, "density": {"method": "The volume that VASP's r²SCAN+rVV10 gave after the learned potential's quench.", "known_error": "It was 4% from the measured density (root mean square) in 45 oxide glasses and dense films.", "g_per_cm3": 4.54}, "thermal_conductivity": {"method": "Calculated by the harmonic theory of Allen and Feldman, in r²SCAN+rVV10 without spin, by our plane-wave PAW DFT code. That relaxed the cell's atoms again at its volume, to 0.003 eV/Å, and found its force constants by perturbation theory, at 500 eV and Γ. They were interpolated to 4×4×4 wavevectors, with the long-ranged forces of the Born charges. A mode's diffusivity sums its couplings to the others by the heat flux, and we gave that sum's delta function a Gaussian's standard deviation of 1.2 meV, which is four spacings of the lower half of the modes. The modes have Bose–Einstein statistics, and the structure is frozen at every temperature. Anharmonicity, the long free paths of sound waves, any electrons' heat and a film's interfaces are left out.", "known_error": "It usually reads low, and it failed its check on films. For about 55 bulk oxide glasses at room temperature, it gave a median 0.8 of the measured value, and 0.65 to 1.1 for eight in ten. About a quarter of those were measured as diffusivities, which we multiplied by our own heat capacities. For 19 oxide and nitride films the median was 0.8 too, but that range was 0.5 to 1.6, and it predicted the changes between one laboratory's films no better than assuming none. In–Zn and In–Ga–Zn oxides read 0.45 to 0.75, and no oxide of Hf or Zr could be checked. Other temperatures are nearly unchecked, and the cold values can be much lower still, as Si₃N₄'s was at 100 K.", "at_300_k_w_per_m_k": 0.907, "along_x_y_and_z_at_300_k_w_per_m_k": [0.92, 0.902, 0.9], "by_temperature_w_per_m_k": {"100 K": 0.413, "150 K": 0.599, "200 K": 0.737, "250 K": 0.836, "300 K": 0.907, "400 K": 0.998, "500 K": 1.05, "600 K": 1.08}}, "dielectric_response": {"method": "Perturbation theory in r²SCAN+rVV10 by our DFT code, on a shifted 2×2×2 mesh, with the ions' part from the harmonic modes at Γ. One soft mode can dominate that part in a cell.", "known_error": "These weren't themselves checked against measurements. In 356 oxide cells both constants were a median 2% above those of a method in VASP, whose static constant erred by about 25% against measured oxides. That one was 1.6 to 1.8 times too high for five of nine films with much La or Zr, and only 0.4 to 0.6 of the four highest measured constants, those of Nb₂O₅, SrTa₂O₆, LaLuO₃ and a bismuth borate.", "electronic_dielectric_constant": 3.37, "static_dielectric_constant": 14.2, "mean_born_charges_e": {"Al": 2.73, "La": 3.94, "O": -2.1}}, "run_times": ["r²SCAN+rVV10 relaxation, perturbation theory with a field and Allen–Feldman sums in our DFT code (100 atoms): 403 s on 16 vCPUs (AMD EPYC)."]}